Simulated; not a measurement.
{"formula": "Cs2NaNiF6", "space_group": "C2/m", "property": "effective masses", "method": {"name": "r²SCAN+U without spin–orbit coupling or phonons, as the bare bands' conductivity masses, averaged over each edge's carriers at 300 K", "program": "The DFT code and BoltzTraP2 26.3.1"}, "notes": ["A carrier's mass is the harmonic mean over directions.", "The distance to the next band is the least at one k-point, among the states within 0.1 eV of the edge.", "A density-of-states mass is that of one band with both spins which would hold as many carriers.", "The moments are held in their order, which a real crystal may have lost at 300 K. Another order, even of nearly the same energy, can halve or double a heavy mass.", "Values are capped at 50 mₑ. A heavier mass is only rough, and the interpolation's noise can make it far too light.", "These masses can depend strongly on the U, and with the same U two codes differed by a quarter in one of our tests. Real carriers in such a crystal may hop as small polarons, which are left out.", "Coordinates of k are in the reciprocal axes of the conventional cell.", "The remaining notes are on the crystal's structure and ground state.", "In our tests on five chlorides and bromides, the gap in r²SCAN with a U was up to 1.5 eV too narrow. We have tested no fluoride, whose gap may be several eV too narrow.", "r²SCAN+U can choose the wrong magnetic order, or give one to a crystal that really has none.", "With a U, an order of the d orbitals can distort a crystal far more than it really does."], "caution": "Some of these results are doubtful; see the notes after them.", "structure": {"cell": {"a": 10.641, "b": 6.251, "c": 10.625, "beta": 109.97}, "sites": [["Cs", "4i", 0.1226, 0, 0.3836], ["Cs", "4i", 0.2855, 0, 0.8485], ["Na", "4i", 0.3997, 0, 0.2111], ["Ni", "2a", 0, 0, 0], ["Ni", "2d", 0, 0.5, 0.5], ["F", "4i", 0.1723, 0, 0.1063], ["F", "4i", 0.4009, 0, 0.6067], ["F", "8j", 0.0412, 0.2219, 0.8925], ["F", "8j", 0.113, 0.2877, 0.6165]], "relaxed_in": "r²SCAN+U (U = 2.4 eV on Ni)", "starting_structure": "a calculated one from the Open Quantum Materials Database"}, "values": {"electron_mass_mₑ": 13, "electron_masses_by_direction_mₑ": {"along a": 8.0, "along b": 9.8, "normal to the ab plane": "over 50"}, "electron_density_of_states_mass_mₑ": 5.8, "effective_density_of_conduction_states_at_300_K_per_cm3": 3.5e+20, "conduction_bottom_at": "zone-boundary point k = (1, 0, −0.5)", "distance_to_the_next_conduction_band_of_its_spin_eV": 0.18, "distance_to_the_conduction_bottom_of_the_other_spin_eV": 1.44, "hole_mass_mₑ": "over 50", "hole_masses_by_direction_mₑ": {"along b": 40, "at 7° from the normal to the ab plane": "over 50", "at 7° from a": "over 50"}, "hole_density_of_states_mass_mₑ": 15, "effective_density_of_valence_states_at_300_K_per_cm3": 1.5e+21, "valence_top_at": "Γ", "distance_to_the_next_valence_band_of_its_spin_eV": 0.21, "distance_to_the_valence_top_of_the_other_spin_eV": 0.81}, "ground_state": {"method": "r²SCAN+U", "program": "dft", "energy_above_hull_meV_per_atom": 0, "magnetic_order": "ferromagnetic", "kind_of_order_is_decided_in_this_method": false}, "notes_on_the_results": {"notes": ["The conduction band comes within 0.02 eV of its bottom at the zone-boundary point k = (1, 0, 0) too.", "Electrons, whose edge lies at the zone-boundary point k = (1, 0, −0.5): 8.00 mₑ along a, 9.85 along b and 4900 normal to the ab plane, with a harmonic mean of 13.2. Their band comes within 0.02 eV of that edge at the zone-boundary point k = (1, 0, 0), where the gap counts as direct. Their density-of-states mass, that of one band with both spins which would hold as many carriers as all their valleys do, is 5.79 mₑ. At the edge's own wavevector, the next band of its spin lies 0.24 eV higher. Among the states within 0.1 eV of the edge, that vertical distance falls to about 0.18 eV. The other spin's edge lies about 1.44 eV higher.", "The valence band comes within 0.02 eV of its top at the zone-boundary point k = (1, 0, 0) too.", "Holes, whose edge lies at Γ: 40.1 mₑ along b, 1200 at 7° from the normal to the ab plane and 7200 at 7° from a, with a harmonic mean of 120. Their band comes within 0.02 eV of that edge at the zone-boundary point k = (1, 0, 0), where the gap counts as direct. Their density-of-states mass, that of one band with both spins which would hold as many carriers as all their valleys do, is 15.2 mₑ. At the edge's own wavevector, the next band of its spin lies 0.23 eV lower. Among the states within 0.1 eV of the edge, that vertical distance falls to about 0.21 eV. The other spin's edge lies about 0.81 eV lower.", "The gap of these bands, 1.03 eV, is well under HSE06's, 2.86, but HSE06 can overstate the gaps of such compounds, so either may be the nearer.", "The remaining notes are on the crystal's structure and ground state.", "The crystal's relaxation began in space group R-3m with 20 atoms in the primitive cell, and didn't keep that symmetry.", "The magnetic order is undecided, since the lowest states are too close to rank with confidence.", "The gap depends on the order: in r²SCAN+U and on the same k-points, another state, with opposed spins and no net moment, has a gap that is 0.07 eV wider."], "on_the_method": {"known_error": "We have no test on magnets or on bands as narrow as its electrons' and holes', whose masses depend strongly on the functional and the U, and whose real carriers often hop as small polarons."}}, "run_times": {"this_property": ["r²SCAN+U single point with band energies, 4 runs (20 atoms, 108 k-points, spin-polarised): from 28 s (bands at 48 k-points) to 89 s (bands at 320 k-points) on 16 vCPUs (Intel Xeon), summing to 3.8 min.", "BoltzTraP2, band interpolation and Boltzmann transport (20 atoms, 4 bands, 74 irreducible k-points): 2 s on 4 vCPUs (AMD EPYC).", "Together these used 61 vCPU-minutes."]}}